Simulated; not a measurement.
{"formula": "ZrAl2B28", "space_group": "P1", "property": "refractive index and optical absorption", "method": {"name": "r²SCAN by independent particles, moved to HSE06's gap, without excitons, local fields, phonons or spin–orbit coupling", "program": "dft", "known_error": "In our tests on 54 crystals with direct gaps over 1.2 eV, it missed the refractive index measured below the gap by 3% on average, while Abbe numbers were about a quarter too high, and absorption near the edge was often only half the measured."}, "notes": ["Coordinates of k are in the reciprocal axes of the conventional cell.", "The remaining notes are on the crystal's structure and ground state.", "In an intermetallic compound, boride, carbide or silicide of a transition metal, the gap in r²SCAN can be too wide as well as too narrow."], "caution": "The crystal's structure or ground state is in some doubt; see the notes after the results.", "structure": {"cell": {"a": 7.171, "b": 7.207, "c": 10.963, "alpha": 101.21, "beta": 103.1, "gamma": 111.62}, "sites": [["Zr", "1a", 0.0808, -0.0069, 0.0846], ["Zr", "1a", 0.1463, 0.8102, 0.3342], ["Al", "1a", 0.0896, 0.4244, 0.6654], ["Al", "1a", 0.3144, 0.3942, 0.9145], ["Al", "1a", 0.5858, 0.4024, 0.1809], ["Al", "1a", 0.5705, 0.0499, 0.53], ["B", "1a", 0.0376, 0.3658, 0.0088], ["B", "1a", 0.0417, 0.6223, 0.0331], ["B", "1a", 0.0412, 0.4832, 0.8796], ["B", "1a", 0.1068, 0.3174, 0.465], ["B", "1a", 0.1168, 0.1773, 0.3165], ["B", "1a", 0.1197, 0.44, 0.3414], ["B", "1a", 0.1903, 0.7659, 0.5927], ["B", "1a", 0.1913, 0.0069, 0.569], ["B", "1a", 0.1984, 0.7802, 0.7609], ["B", "1a", 0.2027, 0.1592, 0.7178], ["B", "1a", 0.206, 0.0261, 0.8385], ["B", "1a", 0.2732, 0.1816, 0.4752], ["B", "1a", 0.2742, 0.5988, 0.5081], ["B", "1a", 0.277, 0.3715, 0.0976], ["B", "1a", 0.2864, 0.6344, 0.8489], ["B", "1a", 0.289, 0.3653, 0.261], ["B", "1a", 0.3088, 0.7981, 0.1265], ["B", "1a", 0.3528, 0.0046, 0.7244], ["B", "1a", 0.3701, 0.4371, 0.589], ["B", "1a", 0.3743, 0.1757, 0.0003], ["B", "1a", 0.383, 0.2052, 0.3432], ["B", "1a", 0.3858, 0.6234, 0.3765], ["B", "1a", 0.386, 0.4357, 0.7493], ["B", "1a", 0.4542, 0.7773, 0.0071], ["B", "1a", 0.4554, 0.6442, 0.1292], ["B", "1a", 0.461, 0.0253, 0.0897], ["B", "1a", 0.4683, 0.0375, 0.259], ["B", "1a", 0.4692, 0.7966, 0.2839], ["B", "1a", 0.5421, 0.3744, 0.511], ["B", "1a", 0.5406, 0.6285, 0.5357], ["B", "1a", 0.5513, 0.4893, 0.3838], ["B", "1a", 0.6152, 0.1751, 0.8153], ["B", "1a", 0.6176, 0.3189, 0.9697], ["B", "1a", 0.6203, 0.4381, 0.8404], ["B", "1a", 0.6965, 0.0072, 0.0654], ["B", "1a", 0.6963, 0.7705, 0.0909], ["B", "1a", 0.7027, 0.7789, 0.2612], ["B", "1a", 0.7109, 0.1659, 0.2222], ["B", "1a", 0.7154, 0.0312, 0.3404], ["B", "1a", 0.7774, 0.1769, 0.9745], ["B", "1a", 0.7747, 0.3733, 0.5987], ["B", "1a", 0.7801, 0.6008, 0.0076], ["B", "1a", 0.7862, 0.3628, 0.7599], ["B", "1a", 0.7902, 0.6291, 0.3518], ["B", "1a", 0.7999, 0.8, 0.6281], ["B", "1a", 0.85, 0.0059, 0.224], ["B", "1a", 0.8727, 0.4403, 0.0919], ["B", "1a", 0.8721, 0.1762, 0.5005], ["B", "1a", 0.8787, 0.2025, 0.8418], ["B", "1a", 0.8841, 0.628, 0.8765], ["B", "1a", 0.8859, 0.4363, 0.2552], ["B", "1a", 0.9446, 0.644, 0.6309], ["B", "1a", 0.9472, 0.7788, 0.5126], ["B", "1a", 0.953, 0.0262, 0.5925], ["B", "1a", 0.9599, 0.0359, 0.759], ["B", "1a", 0.9616, 0.8015, 0.7865]], "relaxed_in": "r²SCAN", "starting_structure": "a guess, made by putting other elements into another crystal's structure, and relaxing or resizing it with learned potentials"}, "values": {"refractive_index_at_long_wavelengths": 3.74, "electronic_permittivity": 14.0, "refractive_index_at_589_nm": 3.35, "refractive_index_at_589_nm_by_polarisation": {"at 30° from a": 3.23, "at 22° from c": 3.34, "at 50° from b": 3.49}, "birefringence_at_long_wavelengths": 0.185, "birefringence_at_589_nm": 0.262, "abbe_number": null, "onset_of_direct_absorption_at_1_per_μm_eV": 0.68, "onset_above_band_gap_eV": 0.13, "onset_of_direct_absorption_at_10_per_μm_eV": 1.29, "direct_absorption_at_589_nm_per_μm": 19, "efficiency_of_an_ideal_solar_cell_0.5_μm_thick_by_direct_absorption_percent": 15.3}, "ground_state": {"method": "r²SCAN", "program": "dft", "energy_above_hull_meV_per_atom": 3, "magnetic_order": "none"}, "notes_on_the_results": {"notes": ["Every transition is moved up by 0.31 eV, which makes the least direct gap 0.65 eV, as in HSE06. The band gap in HSE06 is 0.55 eV, and without phonons nothing is absorbed between the two. The calculated cell is nearly 2 copies of a smaller one, whose bands it folds together, so the least direct gap here may be an indirect gap of that smaller cell.", "The transition across r²SCAN's least direct gap, at a point near k = (−0.46, 0.03, 0.03) in this cell's folded zone, is weak: its Kane energy 2|p|²/m is 0.06 eV, as a mean over polarisations. The first transition at that point whose mean Kane energy is 1 eV or more lies 2.90 eV higher.", "Some polarisation reaches 1 per μm at 0.65 eV, and at 0.84 eV all of them do, a spread of 0.19 eV. The first polarisation lies at 47° from a and the last at 46° from c, 85° apart. In between, the strongest absorption falls back to 1.7 per μm, at 0.84 eV.", "Up to 8 eV, the mean ε₂, smoothed by 0.1 eV, has peaks of 8.1 at 1.4 eV and 12 at 7.2 eV.", "Light of 589 nm lies above the direct gap, so the index there is the real part of a complex one, which we haven't tested and which can change fast with the wavelength. The mean index doesn't rise from 656 nm to 486, where it is 3.39 and 3.27, so it has no Abbe number.", "Sunlight (AM1.5G) offers 64.8 mA/cm² above the band gap of 0.55 eV, of which a film 500 nm thick on a mirror, with no reflection at its front, absorbs 58.4 by direct transitions. With only the radiative loss of a perfect absorber with that gap, a film's efficiency would be 15.3%.", "The onsets share the error of HSE06's gap. In our tests on 27 semiconductors to which it gave under 1 eV, HSE06 missed the measured gap by 0.2 eV on average.", "The remaining notes are on the crystal's structure and ground state.", "The crystal's relaxation moved far from the starting structure."]}, "run_times": {"this_property": ["HSE06 single point with band energies, 3 runs (62 atoms, 36 k-points): from 67 s (bands at 7 k-points) to 87 s (bands at 14 k-points) on 32 vCPUs (AMD EPYC), summing to 4.0 min.", "r²SCAN single point with independent-particle optics (62 atoms, 75 k-points, 244 bands, k·p interpolation between the k-points): 1.9 min on 16 vCPUs (AMD EPYC).", "r²SCAN single point with independent-particle optics (62 atoms, 75 k-points, 1 k-point for the optics, 78 empty bands): 77 s on 16 vCPUs (Intel Xeon).", "Together these used 3.0 vCPU-hours."]}}